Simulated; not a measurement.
{"formula": "CaFeCmO4", "space_group": "Cmc2_1", "property": "magnetic ground state among collinear orders", "method": {"name": "r²SCAN+U (U = 2.5 eV on Fe)", "program": "dft", "known_error": "On oxides and halides with a U in our tests, it told rightly whether a magnet has a net moment or is an antiferromagnet in 158 of 184, missed measured ordered moments by 0.3 μB on average, and gave an order to 10 of 11 that really have none."}, "notes": ["The moments are spins alone, and a site's is that within a sphere whose radius is about 0.4 of its atom's shortest bond.", "A label such as O1 counts that element's sites, in the structure's order.", "The values with spin–orbit coupling rest on a further run, with no atom moved and the spins started along c. All the others leave it out.", "Nearly all the compounds of Cm from which the hull is built are copies of like elements' compounds, so a missing competing phase is likelier than usual.", "The fillings of the 5f orbitals in these states weren't compared, so some of the difference between them may not be a coupling of the spins.", "In our tests on oxides, the gap in r²SCAN with a U missed measured ones by 0.5 eV on average, and was about as often too wide as too narrow."], "caution": "Some of these results are doubtful; see the notes after them.", "structure": {"cell": {"a": 5.375, "b": 11.9, "c": 5.584}, "sites": [["Ca", "4a", 0, 0.1055, 0], ["Fe", "4a", 0, 0.2448, 0.4805], ["Cm", "4a", 0, 0.3911, 0.9648], ["O", "4a", 0, 0.0788, 0.4159], ["O", "4a", 0, 0.4258, 0.5554], ["O", "8b", 0.2494, 0.2288, 0.7336]], "relaxed_in": "r²SCAN+U (U = 2.5 eV on Fe)", "starting_structure": "a guess, made by putting other elements into another crystal's structure, with its cell estimated from like compounds, by learned potentials and a fit to DFT's volumes"}, "values": {"magnetic_order": "antiferromagnetic", "kind_of_order_is_decided_in_this_method": true, "net_moment_μB_per_formula_unit": 0.0, "site_moments_μB": {"Fe": [3.87, -3.87], "Cm": [6.26, -6.26], "O1": [0.12, -0.12], "O2": [0.06, -0.06]}, "with_spin_orbit": {"sizes_of_spin_moments_μB": {"Fe": 3.87, "Cm": 6.08}}, "without_it_on_the_same_k_points": {"sizes_of_spin_moments_μB": {"Fe": 3.87, "Cm": 6.26}}, "list_of_orders": [{"order": "the ground state's order (spins opposed in all of the Cm–Fe pairs at 3.16 Å, none at 3.22 Å, all of the Cm–Cm pairs at 3.81 Å, all of the Fe–Fe pairs at 3.90 Å, all of the Cm–Fe pairs at 4.31 Å and all of the Cm–Cm pairs at 5.14 Å)", "energy_meV_per_magnetic_atom": -123}, {"order": "spins opposed in all of the Cm–Fe pairs at 3.16 Å, none at 3.22 Å, none of the Cm–Cm pairs at 3.81 Å, all of the Fe–Fe pairs at 3.90 Å, none of the Cm–Fe pairs at 4.31 Å and all of the Cm–Cm pairs at 5.14 Å", "energy_meV_per_magnetic_atom": -118}, {"order": "spins opposed in half of the Cm–Fe pairs at 3.16 Å, half at 3.22 Å, none of the Cm–Cm pairs at 3.81 Å, all of the Fe–Fe pairs at 3.90 Å, half of the Cm–Fe pairs at 4.31 Å and none of the Cm–Cm pairs at 5.14 Å", "energy_meV_per_magnetic_atom": -115}, {"order": "Cm opposed to Fe (spins opposed in all of the Cm–Fe pairs at 3.16 Å, all at 3.22 Å, none of the Cm–Cm pairs at 3.81 Å, none of the Fe–Fe pairs at 3.90 Å, all of the Cm–Fe pairs at 4.31 Å and none of the Cm–Cm pairs at 5.14 Å)", "energy_meV_per_magnetic_atom": -28}, {"order": "parallel spins", "energy_meV_per_magnetic_atom": 0}]}, "ground_state": {"method": "r²SCAN+U", "program": "dft", "energy_above_hull_meV_per_atom": 51}, "notes_on_the_results": {"notes": ["By their coarse meshes of k-points, the list's energies can be several meV off.", "Spins are opposed in all of the Cm–Fe pairs at 3.14 Å and in none at 3.22 Å. The pairs that O bridges at over 140° are Fe–O–Fe at 3.88 Å (165°), all opposed; Cm–O–Fe at 4.33 Å (156°), all opposed; and Cm–O–Cm at 5.13 Å (169°) and 5.37 Å (161°), 2/3 opposed.", "This is the lowest state found from 15 collinear starts. The list's distances and energies, per Fe or Cm atom, are from rougher runs with fewer k-points, on the structure relaxed from parallel spins. With the two compared states relaxed and with the full k-points, this state lies 125 meV per Fe or Cm atom below parallel spins. The list leaves out further states, from −113 up."]}}